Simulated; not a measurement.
{"formula": "MgRh6Ge3P", "space_group": "P-6m2", "property": "plasma frequency and Fermi velocity", "method": {"name": "r²SCAN", "program": "The DFT code and BoltzTraP2 26.3.1", "known_error": "In our tests on 28 metals, its plasma frequencies missed the measured ones by 13% in the median and were mostly too high, most of all in the magnets Fe and FeSn, at 1.7 and 2.6 times the measured."}, "notes": ["BoltzTraP2 interpolated the bands from 120 irreducible k-points. The sums over the Fermi surface are at 300 K, without spin–orbit coupling. The plasma frequency is Drude's, unscreened. All electrons are taken to have one mean free path λ, which isn't calculated. Correlations that make electrons heavier are left out."], "values": {"plasma_frequency_eV": 3.35, "rms_fermi_velocity_1e5_m_per_s": 4.12, "resistivity_times_mean_free_path_1e-16_ohm_m2": 19.1, "lowest_plasma_frequency_eV": 3.09, "highest_plasma_frequency_eV": 3.48, "resistivity_times_mean_free_path_along_best_axis_1e-16_ohm_m2": 18.2, "resistivity_times_mean_free_path_along_worst_axis_1e-16_ohm_m2": 21.1}, "structure": {"cell": {"a": 7.12, "c": 3.681}, "sites": [["Mg", "1a", 0, 0, 0], ["Rh", "3j", 0.5303, 0.4697, 0], ["Rh", "3k", 0.201, 0.799, 0.5], ["Ge", "3k", 0.8073, 0.1927, 0.5], ["P", "1c", "1/3", "2/3", 0]], "relaxed_in": "r²SCAN", "starting_structure": "a calculated one, made by putting other elements into a structure from the Materials Project or the Crystallography Open Database and relaxing it with the learned potential PET-OMat"}, "ground_state": {"method": "r²SCAN", "program": "dft", "energy_above_hull_meV_per_atom": 26, "magnetic_order": "none"}, "notes_on_the_results": {"notes": ["The plasma frequency is 3.48 eV in the ab plane and 3.09 along c, with a root mean square of 3.35. On their own k-mesh, these sums have 0.37 states per eV and atom at the Fermi level.", "The resistivity times λ is 18.2 × 10⁻¹⁶ Ω m² in the ab plane and 21.1 along c, with a harmonic mean of 19.1."]}, "run_times": {"this_property": ["r²SCAN single point with band energies (11 atoms, 396 k-points, bands at 56 k-points): 24 s on 4 vCPUs (AMD EPYC).", "r²SCAN single point with band energies, 2 runs (11 atoms, 396 k-points): 12 s (bands at 120 k-points) and 27 s (bands at 320 k-points) on 16 vCPUs (AMD EPYC).", "BoltzTraP2, band interpolation and Boltzmann transport, 2 runs (11 atoms, 4 bands): 4 s (56 irreducible k-points) and 5 s (120 irreducible k-points) on 4 vCPUs (AMD EPYC).", "Together these used 13 vCPU-minutes."]}}